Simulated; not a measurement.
{"film": "amorphous In–Ga–Zn oxide (In:Ga:Zn = 2:1:1)", "defect": "one added H", "method": "Plane-wave PAW DFT in VASP 6.6.1, with the potentials In_d, Ga_d_GW, Zn, O and H, at 450 eV, in a periodic amorphous cell of about 72 metal atoms, made self-consistent at the one k-point (¼, ¼, ¼). Each run begins with a rough one in PBEsol, which in a charged cell gives a BRMIX warning, as it starts from neutral atoms. Every run is a single point at a structure that r²SCAN relaxed in our DFT code, in a cell that a learned potential had quenched. A defect's structure is a minimum from a search about one site. It needn't be the lowest there, nor its charge the stable one. The cell has one defect for about 100 O, and a uniform background cancels any charge. Its O are matched to the perfect film's by the least movement, which also names any vacant site, and a distance from the defect is from the nearest of that site and its H. r²SCAN and LAK are meta-GGAs, and HSE06 is a screened hybrid. A shift is a core electron's binding energy, as XPS sees it, less its element's mean in the perfect cell. An initial-state shift has no hole, and is that of the depth of r²SCAN's 1s level, for the metals too. A shift with the hole comes from the cost in total energy of taking an electron from one atom's O 1s, In 3d, Ga 2p or Zn 2p shell and out of the cell, while the valence electrons relax, without spin, and the atoms and the other core electrons are held. That cost less the 1s level's depth is set against its mean over eight O, or two atoms of that metal, drawn at random from the perfect cell, and the difference is added to the initial-state shift. A defect's cell is aligned with the perfect one on the levels of the half of the atoms that lie furthest from the defect. The atoms described are any hydroxyl's O, the nearest metal to any H on metal and, where electrons are trapped, the nearby metal or pair of metals whose spheres gain most s electrons in r²SCAN. Beside an H, those must also match the metals that hold the electrons in our DFT code. If that leaves no O or no metal, the most changed one is added, which is that within 4 Å whose 1s level the defect moves most, up or down. In, Ga and Zn count as bonded to O within 2.65, 2.35 and 2.5 Å, and to H within 2.45, 2.2 and 2.25, and H to O within 1.3.", "film's_making": "The film is modelled by 8 cubic, periodic and stoichiometric cells of 171 atoms, with no surface and no hydrogen of their own. A learned potential cooled each from a melt, at 10 K/ps from 1,900 to 700 K, at no pressure. r²SCAN relaxed the cells to zero pressure, though a cube keeps a shear stress of about 1 GPa, and aged them: it put a vacancy (neutral, and +2) or a proton at each O, or a hydride beside each metal atom, relaxed, undid that and relaxed again, and kept any form that was over 0.04 eV lower with no O–O or metal–metal bond. A wider search can still find lower ones. A sputtered or ALD film isn't made so, and its structure may differ.", "known_errors": "An initial-state shift can have the wrong sign beside a defect: in our first 450 or so defects, r²SCAN's hole added 0.4 to 1.0 eV at a hydroxyl, and took 0.3 to 1.0 eV from a metal with trapped electrons, 0.2 ± 0.1 from a hydride's metal and 0.1 ± 0.2 from an O beside a vacancy. Beside a charged defect that was alone, with no free carriers, the shifts would be roughly 0.2 eV higher for each positive charge and lower for each negative one, which can be 100% of them, and that isn't added. The few drawn atoms leave the zero of the shifts with a hole unsure by about 0.04 eV, or 8% of a shift of 0.5 eV. In five defects' cells, a cutoff of 600 eV or four k-points moved r²SCAN's shifts by at most 0.01 eV, or 2% of their mean size. Between gases, such shifts were within about 5% of those of PySCF with all electrons, though each metal had only two or three gases. No larger cell was tried, and no second code has repeated a film.", "lab_check": "Against hydroxyls' measured O 1s shifts in eight crystalline hydroxides and oxyhydroxides, r²SCAN's were 14% (0.16 eV) off on average, mostly too small, which passes our bar of 25%. LAK's and HSE06's were 12% off. In amorphous InGaZnO₄, ZnGa₂O₄ and ZnAl₂O₄, seven separations of O 1s from a metal's line, less the same in that metal's own oxide, were 92% (0.23 eV) off in r²SCAN, which misses that bar, though the sources themselves scatter by 0.1 to 0.3 eV. The shifts of metal–metal bonds in GaSe and InSe had the right sign and were 33% too small, but are too few for a test. No shift at a vacancy or a hydride was checked.", "series": "XPS shifts: added H atoms in amorphous In–Ga–Zn oxide (In:Ga:Zn = 2:1:1)", "cell": {"name": "cell 5, site 146", "atoms_with_no_defect": "In36 Ga18 Zn18 O99", "side_Å": 13.19, "film's_density_g/cm³": 6.1}, "charge": "−1", "hydrogen_is": "a hydroxyl", "atoms_within_4_Å_of_the_defect_or_described_below,_by_their_numbers_in_this_cell,_xyz_in_Å": "H 171: 0.00 0.00 0.00; O 165: 0.82 -0.63 0.23; O 162: -1.09 0.80 -0.17; Zn 54: -0.53 -1.77 1.02; Zn 58: 1.83 1.12 0.82; Ga 44: -0.29 1.65 -1.64; O 95: 1.14 2.24 -0.62; O 105: 0.67 0.28 -2.60; In 30: 1.55 -1.46 -1.68; O 146: -2.36 -1.67 0.47; In 20: -1.43 2.15 1.44; O 145: 0.54 1.81 2.33; In 11: -3.11 0.05 -0.51; O 153: 0.29 -1.46 2.90; O 119: -0.26 -2.28 -2.54; Zn 65: -1.07 -0.74 -3.27; O 113: -2.46 0.33 -2.55; O 166: 3.10 -0.26 1.86; O 115: 3.46 -0.54 -1.09; O 104: -3.31 1.09 1.33; O 90: -1.72 3.01 -1.56; O 98: -0.37 -3.70 0.89; In 1: 0.00 0.49 3.88; In 9: 1.88 -3.90 -0.14", "about_this_form": ["In r²SCAN this form's highest filled level lies over the conduction edge or within 0.3 eV of it, so in a larger cell the band may take its electrons.", "Its H is bonded as at charge +1, and metals nearby trap the two further electrons. Except in Ga-rich films with no In, such forms nearly always lie over their site's form at +1 in HSE06, even with the Fermi level at the conduction edge."], "atoms": [{"line": "O 1s of atom 165", "is": "a hydroxyl's O", "neighbours_(and_how_many_O_each_metal_has)": "Zn at 1.94 Å (4 O), Zn at 2.10 Å (5 O), In at 2.21 Å (5 O); H at 1.060 Å", "from_the_defect_Å": 1.06, "in_the_perfect_film": "Zn at 1.94 Å (5 O), In at 2.05 Å (5 O), In at 2.09 Å (6 O)", "moved_from_there_Å": 1.41, "initial-state_shift_in_r²SCAN_eV": -0.09, "of_which_the_change_from_the_perfect_film_eV": 0.14, "shift_with_the_hole_eV": {"r²SCAN": 0.13, "LAK": 0.14, "HSE06": 0.0}}, {"line": "In 3d of atom 9", "is": "a metal with a share of the trapped electrons", "neighbours": "O at 2.12, 2.20, 2.27, 2.31 and 2.48 Å; nearest metal In at 2.91 Å", "from_the_defect_Å": 4.33, "in_the_perfect_film": "O at 2.09, 2.09, 2.13, 2.15, 2.26 and 2.45 Å; nearest metal Ga at 2.96 Å", "moved_from_there_Å": 0.26, "s_electrons_gained_in_r²SCAN": 0.16, "initial-state_shift_in_r²SCAN_eV": -0.08, "of_which_the_change_from_the_perfect_film_eV": -0.18, "shift_with_the_hole_eV": {"r²SCAN": -0.96, "LAK": -1.0, "HSE06": -1.13}}], "other_atoms_within_4_Å": {"columns": "the atom (and its neighbours), its distance from the defect in Å, its initial-state shift in r²SCAN, and the change in that from the perfect film, in eV", "rows": ["O 162 (In2Ga, was In2GaZn) 1.36 -0.60 -0.14", "Zn 54 (4 O, was 5 O) 2.11 0.20 0.49", "Zn 58 (5 O, was 4 O) 2.29 -0.13 -0.49", "Ga 44 (5 O) 2.35 -0.16 0.00", "O 95 (GaZn2) 2.59 -0.95 -0.28", "O 105 (InGaZn2) 2.70 -0.45 -0.34", "In 30 (5 O) 2.72 -0.67 -0.02", "O 146 (InGaZn) 2.93 -0.30 0.17", "In 20 (5 O) 2.95 -0.28 -0.07", "O 145 (In2Zn2) 3.00 0.17 -0.01", "In 11 (6 O) 3.15 -0.73 -0.22", "O 153 (In3Zn) 3.26 0.55 0.03", "O 119 (InGaZn) 3.42 -0.44 -0.17", "Zn 65 (4 O) 3.52 -0.34 -0.28", "O 113 (In2Zn, was In2GaZn) 3.56 -0.83 -0.60", "O 166 (In2GaZn) 3.63 0.45 -0.33", "O 115 (In2Ga) 3.67 -0.48 -0.11", "O 104 (In3) 3.73 -0.98 -0.14", "O 90 (InGa2) 3.80 -0.33 -0.19", "O 98 (In2GaZn) 3.82 0.15 0.44", "In 1 (5 O) 3.91 0.43 0.00"]}, "initial-state_shifts_in_r²SCAN_of_the_cell's_98_O_other_than_a_hydroxyl's": {"mean_change_from_the_perfect_film_of_the_13_within_4_Å_eV": -0.13, "greatest_eV": {"here": 0.74, "at_the_same_sites_in_the_perfect_film": 0.77}, "number_over_+0.8_eV": {"here": 0, "at_the_same_sites_in_the_perfect_film": 0}}, "rough_addition_to_the_shifts_beside_the_defect_if_it_were_alone,_with_no_background_or_free_carriers,_as_a_point_charge_in_the_film's_calculated_static_permittivity_eV": -0.19, "mean_seconds_for_one_hole_on_16_vCPUs,_with_the_last_two_starting_from_r²SCAN's_orbitals": {"the start in PBEsol": 330, "r²SCAN": 518, "LAK": 654, "HSE06": 3417}, "run_times": ["r²SCAN ground state, with core levels and field gradients, in VASP, 2 runs (171 to 172 atoms): 536 to 950 s each on 16 vCPUs (AMD EPYC, Intel Xeon).", "single points with a core hole in r²SCAN, then LAK, then HSE06, in VASP, 2 runs (172 atoms): 4,820 to 5,022 s each on 16 vCPUs (AMD EPYC, Intel Xeon).", "LAK ground state, with core levels and field gradients, in VASP (172 atoms): 753 s on 16 vCPUs (AMD EPYC).", "HSE06 ground state, with core levels and field gradients, in VASP (172 atoms): 3,929 s on 16 vCPUs (AMD EPYC)."]}